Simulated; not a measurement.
{"formula": "TbTe", "space_group": "Fm-3m", "property": "optical response and colour of a metal", "method": {"name": "r²SCAN+rVV10", "program": "our DFT code", "known_error": "In our tests on 21 metals, its reflectance near 633 nm missed the measured one by 4 percentage points in the median, but by 19 to 28 in copper, TiN and AuAl₂, and in an earlier test by 38 in VN."}, "notes": ["The spectrum is that of independent particles, without local fields or spin–orbit coupling. The free electrons' damping isn't calculated, but taken as 0.1 eV. The transitions between bands are smeared by 0.1 eV, and their lifetimes, which would smooth peaks and dips, are left out.", "A reflectance is a flat surface's at normal incidence, and the colour is that of its mirror reflection in daylight. They and ε are means over polarisations. The film is free-standing and has that mean ε, and the sunlight is AM1.5G. The sphere is far smaller than the wavelength, and a value for a range is a mean over photon energy. The dip is the lowest clear local minimum from 390 to 750 nm, and its place is only rough.", "The 4f electrons of Tb are held in the core, so every transition from or to them is missing.", "The lowest plasmon is taken as the first energy at which ε₁ rises through zero with an ε₂ under 2, or under 5 if that zero is sharp. The strongest peak of energy loss can lie far higher. Over 8 eV ε₁ often grazes zero, so the plasmon can be many eV wide, and another zero could have counted. Its energy hasn't been tested against measurement.", "The remaining notes are on the crystal's structure and ground state.", "A real form can lie above another if it is made at high pressure or temperature. DFT can also misrank two forms, as r²SCAN puts rutile above anatase, and hcp Co above bcc.", "Tb is calculated as trivalent, with its 4f electrons held in the core, so their moment and levels are left out. Its PAW file is pslibrary's, regenerated with an added f projector that was set by agreement with VASP.", "The ground state's values with spin–orbit coupling are our DFT code's without it, plus the changes that VASP finds in r²SCAN, since our DFT code can't add it with our PAW files that hold 4f electrons in the core."], "caution": "The crystal's structure or ground state is in some doubt; see the notes after the results.", "structure": {"cell": {"a": 6.136}, "sites": [["Tb", "4a", 0, 0, 0], ["Te", "4b", 0.5, 0.5, 0.5]], "relaxed_in": "r²SCAN+rVV10", "starting_structure": "a measured one from the Crystallography Open Database"}, "values": {"unscreened_plasma_energy_of_free_electrons_eV": 6.04, "lowest_plasmon_eV": 13.96, "interband_onset_eV": null, "reflectance_percent": {"450 nm": 10, "550 nm": 27, "633 nm": 47, "650 nm": 51}, "permittivity_at_633_nm": {"ε1": -2.3, "ε2": 3.0}, "dip_in_reflectance": {"wavelength_nm": 460, "reflectance_percent": 9}, "interband_ε2": {"0.5 eV": 3.6, "0.75 eV": 2.3, "1 eV": 1.7, "1.25 eV": 1.7, "1.5 eV": 1.8, "2 eV": 2.6, "3 eV": 2.2, "5 eV": 9.3}, "plasmonic_quality_−ε1/ε2_at_633_nm": 0.74, "colour_CIELAB": {"L*": 60, "a*": 14, "b*": 35, "C*": 37}, "sunlight_absorbed_by_an_opaque_piece_percent": 41, "daylight_through_a_10_nm_film_percent": 74, "absorption_of_a_small_sphere_in_water_um2_per_um3": {"400 to 700 nm": 31, "700 to 1350 nm": 14}, "mean_interband_ε2_from_800_to_2500_nm": 2.0}, "ground_state": {"method": "r²SCAN+rVV10", "program": "our DFT code", "energy_above_hull_meV_per_atom": 33, "magnetic_order_without_4f_moments": "none"}, "notes_on_the_results": {"notes": ["The mean ε₁ first rises through zero at 2.34 eV, but with an ε₂ of 2.7 that is too damped to count as a plasmon. With such a loss a zero counts only if its width is under a fifth of its energy, and this one's width is 1.07 eV. The lowest zero that is sharp, or has little loss, is the plasmon at 13.96 eV.", "Up to 8 eV, the mean ε₂ of the transitions between bands has local peaks of 2.6 at 2.1 eV and 10 at 6.0 eV. It is already over 1 at 0.3 eV, the lowest energy that is looked at, so no onset is given. A clear window, in which it stays under 1 just above the plasmon, is looked for only where the plasmon lies under 5 eV.", "Between 0.5 and 5 eV, a small sphere of it in water absorbs with its most prominent peak at 1.85 eV, where its cross-section for each volume is 65 μm² per μm³ and ε is −3.3 + 3.0i. The sphere's plasmon needs ε₁ near −3.5 and a small ε₂.", "The remaining notes are on the crystal's structure and ground state.", "The crystal lies 33 meV per atom above another structure of this formula, one from OQMD in space group P6_3/mmc."]}, "run_times": {"this_property": ["Our DFT code, r²SCAN+rVV10 single point with independent-particle optics (2 atoms, 1,024 k-points, 22 empty bands): 27 s on 4 vCPUs (AMD EPYC)."]}}